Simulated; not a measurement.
{"formula": "Bi2O2(SeO3)", "space_group": "Aem2", "property": "relaxed structure and ground state", "method": {"name": "RPBE", "program": "dft", "in_general": "The crystal is relaxed with density functional theory in a plane-wave PAW code, using RPBE, a GGA functional, with spin. DFT starts from a learned potential's guess (PET-MAD or PET-OMat) where that lies near the starting structure, and from the starting structure too where the guess goes far. A few collinear magnetic orders are tried wherever a moment survives, and the relaxation keeps the starting symmetry unless such an order lowers it. All this is at 0 K, for perfectly ordered crystals, without zero-point energy, spin–orbit coupling, a Hubbard U or long-range dispersion forces.", "caveats": ["Spin–orbit coupling, which is left out, may narrow this gap. In our tests on 266 insulators with bismuth, pooled over methods from PBE and r²SCAN to hybrids and G₀W₀, it took 0.45 eV off the gap in the median, and up to 1.7."]}, "structure": {"cell": {"a": 12.475, "b": 17.159, "c": 5.654}, "sites": [["Bi", "4c", 0.1159, 0.25, 0], ["Bi", "4c", 0.3525, 0.25, 0.4533], ["Bi", "8d", 0.0994, 0.0854, 0.45], ["Se", "8d", 0.338, 0.0942, 0.9787], ["O", "4a", 0, 0, 0.2535], ["O", "4c", 0.1923, 0.25, 0.3508], ["O", "8d", 0.017, 0.1591, 0.1769], ["O", "8d", 0.2302, 0.0533, 0.1203], ["O", "8d", 0.275, 0.1595, 0.7875], ["O", "8d", 0.3991, 0.1538, 0.1921]], "relaxed_in": "RPBE", "starting_structure": "a measured one from the Crystallography Open Database", "before_relaxation": {"space_group": "Aem2", "cell": {"a": 11.425, "b": 16.244, "c": 5.487}, "sites": [["Bi", "4c", 0.1211, 0.25, 0], ["Bi", "4c", 0.3767, 0.25, 0.4642], ["Bi", "8d", 0.1106, 0.0854, 0.4611], ["Se", "8d", 0.3582, 0.0867, 0.9544], ["O", "4a", 0, 0, 0.2511], ["O", "4c", 0.2027, 0.25, 0.3631], ["O", "8d", 0.0123, 0.1619, 0.1891], ["O", "8d", 0.2312, 0.0565, 0.0801], ["O", "8d", 0.3046, 0.155, 0.7471], ["O", "8d", 0.4191, 0.1487, 0.1661]]}}, "values": {"volume_Å3_per_atom": 18.91, "density_g_per_cm3": 6.33, "formation_energy_eV_per_atom": -0.99, "band_gap_eV": 2.99, "least_direct_gap_eV": 3.11, "magnetic_order": "none"}, "measured": ["Measured at an unlisted temperature: a = 11.425 Å, b = 16.244 Å and c = 5.487 Å (Rademacher et al., Zeitschrift für Kristallographie - New Crystal Structures 216, 29, 2001; COD 8100904). The relaxed volume is 18.9% larger. In the measured cell, the relaxed fractional coordinates put the farthest atom 0.38 Å from its measured place. One Se atom's 3 nearest O in the measured crystal lie at a mean of 1.69 Å, and in the relaxed one the same atoms lie at a mean of 1.74 Å. Either the calculation or the measurement may be at fault, since published coordinates are often much less sure than the cell."], "notes_on_the_results": {"notes": ["Relaxed Bi₂O₂(SeO₃): space group Aem2, 32 atoms in the primitive cell, 18.91 Å³ per atom, 6.33 g/cm³", "Neighbours: Bi1 has 7 O (3 at 2.20 to 2.23 and 4 at 2.79 to 2.92 Å) [BiO₃ trigonal pyramid]. Bi2 has 5 O (1 at 2.08, 2 at 2.29 and 2 at 2.63 Å). Bi3 has 5 O at 2.22 to 2.57 Å [2 more O at 3.04 to 3.10 Å]. Se has 3 O (1 at 1.72, 1 at 1.74 and 1 at 1.76 Å) [SeO₃ trigonal pyramid]. O1 has 4 Bi (2 at 2.22 and 2 at 2.57 Å, the nearest two 120° apart). O2 has 2 Bi at 2.08 and 2.20 Å (132° apart). O3 has 4 Bi (3 at 2.23 to 2.31 and 1 at 2.92 Å). O4 and O6 have 1 Se at 1.72 to 1.76 Å and 1 Bi at 2.29 to 2.54 Å (Se–O–Bi 139°). O5 has 1 Se at 1.74 Å and 2 Bi at 2.63 and 2.79 Å. The shortest Bi–Bi distance is 3.76 Å.", "The strongest bonds, judged by their lengths, form layers, and the shortest contact between those is Bi–O at 3.76 Å.", "DFT ends in this structure from a learned potential's guess, which lay near the starting structure.", "Formation energy: −0.990 eV per atom, from rhombohedral Bi (space group R-3m), trigonal Se (space group P3_121) and O₂ molecules.", "Magnetism: no moments survive from a start with parallel spins.", "Band gap (RPBE): 2.99 eV, indirect, from a point near k = (0.5, 1, 0.24) to the zone-boundary point k = (0.5, 0, 0). The least direct gap is 3.11 eV, at the zone-boundary point k = (0.5, 0, 0). Spin–orbit coupling, which is left out, may narrow this gap. In our tests on 266 insulators with bismuth, pooled over methods from PBE and r²SCAN to hybrids and G₀W₀, it took 0.45 eV off the gap in the median, and up to 1.7. Here k is in the reciprocal axes of the conventional cell."]}, "run_times": {"this_calculation": ["The learned potential PET-MAD, first guess at the structure, which DFT may not use (32 atoms): 16 s on 4 vCPUs (AMD EPYC).", "RPBE single point (32 atoms, 16 k-points, spin-polarised): 47 s on 4 vCPUs (AMD EPYC).", "RPBE relaxation (32 atoms, 16 k-points, 14 steps): 2.2 min on 4 vCPUs (AMD EPYC).", "RPBE relaxation, 2 runs (32 atoms, 2 steps): 14 s (16 k-points) and 22 s (81 k-points) on 16 vCPUs.", "RPBE single point with band energies, 2 runs (32 atoms, 16 k-points): 19 s (bands at 21 k-points) and 44 s (bands at 30 k-points) on 16 vCPUs.", "RPBE single point with band energies (32 atoms, 16 k-points, bands at 10 k-points): 33 s on 4 vCPUs (AMD EPYC).", "Together these used 42 vCPU-minutes."]}}